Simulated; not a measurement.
{"formula": "Cs3YBi2", "space_group": "Ibam", "property": "Bader charges", "method": {"name": "r²SCAN+rVV10, with Bader's analysis of the density", "program": "our DFT code", "known_error": "In our tests on over 100 crystals, our DFT code's and VASP's mean charges of an element differed by 0.01 e in the median, and by about 0.3 e at most, in perchlorates, where our DFT code's match a calculation with all the electrons."}, "notes": ["A Bader charge is not an oxidation state: in a salt it's usually smaller, and in an alloy it also counts how the atoms share the space.", "Our own script averages the atoms' charges, and gives any maximum of the density on a bond between two like atoms of a non-metal or metalloid to those atoms.", "The values leave out spin–orbit coupling.", "The remaining notes are on the crystal's structure and ground state.", "The ground state's two gaps alone don't show whether spin–orbit coupling has inverted the bands.", "Without spin–orbit coupling, the gap in r²SCAN+rVV10 of a compound of Pb, Bi or Po can be far wider than the real one, as it is in PbTe and Bi₂Te₃.", "With spin–orbit coupling a gap in r²SCAN+rVV10 is usually too narrow, unless the bands are inverted, so it needn't be nearer the real one than the gap without."], "values": {"mean_charges_e": {"Cs": 0.68, "Y": 1.61, "Bi": -1.83}, "mean_basin_volumes_Å3": {"Cs": 45.4, "Y": 20.7, "Bi": 69.6}}, "structure": {"cell": {"a": 9.098, "b": 17.22, "c": 7.857}, "sites": [["Cs", "4a", 0, 0, 0.25], ["Cs", "8j", 0.2296, 0.3189, 0], ["Y", "4b", 0.5, 0, 0.25], ["Bi", "8j", 0.1871, 0.5984, 0]], "relaxed_in": "r²SCAN+rVV10", "starting_structure": "a guess, made by putting other elements into another crystal's structure, and relaxing or resizing it with learned potentials"}, "ground_state": {"method": "r²SCAN+rVV10", "program": "our DFT code", "energy_above_hull_meV_per_atom": 10, "magnetic_order": "none"}, "notes_on_the_results": {"notes": ["The basins leave out 4% of the cell, where the density is under 0.001 electrons per bohr³."]}, "run_times": {"this_property": ["Our DFT code, r²SCAN+rVV10 single point with Bader charges (12 atoms, 72 k-points): 50 s on 4 vCPUs (Intel Xeon)."]}}